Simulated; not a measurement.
{"formula": "LiTl2PaSe4", "space_group": "P2/m", "property": "spin–orbit splittings at the band edges", "method": {"name": "r²SCAN with spin–orbit coupling", "program": "dft", "known_error": "In our tests on 11 semiconductors with no atom heavier than tellurium, r²SCAN's split-off energies were typically 5% under the measured ones (in Carrier and Wei, arXiv:cond-mat/0403409), while its gaps are usually too narrow, and its spin splittings have had only one test against measurement (Sakano et al., arXiv:1205.3005)."}, "notes": ["The bands, and so the gap, were made self-consistent with spin–orbit coupling, with no atom moved.", "The crystal has an inversion, which with time reversal keeps every level twofold, so no band's spins are split.", "Coordinates of k are in the reciprocal axes of the conventional cell.", "The remaining notes are on the crystal's structure and ground state.", "Few compounds of Pa have been made, so a missing competing phase is likelier than usual.", "Without spin–orbit coupling, a narrow gap in r²SCAN+rVV10 of a compound of Sb, Te, Hg or Tl can be too wide as well as too narrow.", "With spin–orbit coupling a gap in r²SCAN+rVV10 is usually too narrow, so it needn't be nearer the real one than the gap without."], "caution": "Some of these results are doubtful; see the notes after them.", "values": {"r²SCAN_gap_without_the_coupling_eV": 0.88, "r²SCAN_gap_with_the_coupling_eV": 0.66, "valence_top_at": "zone-boundary point k = (0, 0, 0.5)", "conduction_bottom_at": "zone-boundary point k = (0.5, 0.5, −0.5)", "valence_spin_splitting_meV": 0, "valence_spin_splitting_coefficient_α_eV_Å": 0, "conduction_spin_splitting_meV": 0, "conduction_spin_splitting_coefficient_α_eV_Å": 0}, "structure": {"cell": {"a": 6.815, "b": 4.198, "c": 7.999, "beta": 106.97}, "sites": [["Li", "1a", 0, 0, 0], ["Tl", "1f", 0, 0.5, 0.5], ["Tl", "1g", 0.5, 0, 0.5], ["Pa", "1e", 0.5, 0.5, 0], ["Se", "2m", 0.2663, 0, 0.7993], ["Se", "2n", 0.2489, 0.5, 0.203]], "relaxed_in": "r²SCAN+rVV10", "starting_structure": "a calculated one from the Alexandria database"}, "ground_state": {"method": "r²SCAN+rVV10", "program": "dft", "energy_above_hull_meV_per_atom": 0, "magnetic_order": "none"}, "notes_on_the_results": {"notes": ["In so narrow a gap the coupling may have inverted the bands, which this calculation doesn't check.", "Without the coupling, neither edge is a threefold level that lies clear of the other bands, so no split-off energy is given."]}, "run_times": {"this_property": ["r²SCAN single point, 2 runs (8 atoms): 10 s (50 k-points) and 30 s (180 k-points) on 4 vCPUs (Intel Xeon).", "r²SCAN single point with band energies (8 atoms, 100 k-points, bands at 193 k-points): 7 s on 16 vCPUs (AMD EPYC).", "r²SCAN single point with band energies (8 atoms, 100 k-points, bands at 30 k-points): 17 s on 4 vCPUs (Intel Xeon).", "r²SCAN+SOC single point with band energies (8 atoms, 72 k-points, with a search for the band edges over many further k-points): 14 s on 16 vCPUs (Intel Xeon).", "Together these used 9.4 vCPU-minutes."]}}